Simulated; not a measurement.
{"formula": "PrAsO4", "space_group": "I4_1/a", "property": "refractive index and optical absorption", "method": {"name": "r²SCAN by independent particles, moved to HSE06's gap, without excitons, local fields, phonons or spin–orbit coupling", "program": "our DFT code"}, "notes": ["The 4f electrons of Pr are held in the core, so every transition from or to them is missing, and the real crystal can absorb light below these onsets.", "The onsets share the error of HSE06's gap. In our tests on 19 crystals other than halides to which it gave over 6 eV, HSE06 missed the measured gap, mostly an edge of absorption, by 0.65 eV on average, and was usually too narrow.", "The remaining notes are on the crystal's structure and ground state.", "Pr is calculated as trivalent, with its 4f electrons held in the core, so their moment and levels are left out. Its PAW file is pslibrary's, regenerated with an added f projector that was set by agreement with VASP.", "Pr's filled 4f level can really lie above the anions' bands, and narrow the gap greatly.", "The gap in r²SCAN is usually too narrow, unless a real 4f level lies inside it."], "values": {"refractive_index_at_long_wavelengths": 1.87, "electronic_permittivity": 3.5, "refractive_index_at_589_nm": 1.89, "refractive_index_at_589_nm_by_polarisation": {"across c": 1.9, "along c": 1.88}, "birefringence_at_long_wavelengths": 0.017, "birefringence_at_589_nm": 0.018, "abbe_number": 53, "onset_of_direct_absorption_at_1_per_μm_eV": 6.27, "onset_above_band_gap_eV": 0.04, "onset_of_direct_absorption_at_10_per_μm_eV": 6.65, "direct_absorption_at_589_nm_per_μm": 0, "efficiency_of_an_ideal_solar_cell_0.5_μm_thick_by_direct_absorption_percent": 0.0}, "structure": {"origin_choice": 2, "cell": {"a": 5.15, "c": 11.743}, "sites": [["Pr", "4a", 0, 0.25, 0.125], ["As", "4b", 0, 0.25, 0.625], ["O", "16f", 0.1324, 0.0049, 0.702]], "relaxed_in": "r²SCAN", "starting_structure": "a calculated one from the Materials Project"}, "ground_state": {"method": "r²SCAN", "program": "our DFT code", "energy_above_hull_meV_per_atom": 0, "magnetic_order_without_4f_moments": "none"}, "notes_on_the_results": {"notes": ["Every transition is moved up by 1.19 eV, which makes the least direct gap 6.22 eV, as in HSE06. That is also its band gap.", "The transition across r²SCAN's least direct gap, at Γ, is allowed: its Kane energy 2|p|²/m is 2.39 eV, as a mean over polarisations (3.6 across c and 0.00 along c). That is summed over the 2 transitions within about 0.03 eV of the lowest.", "Some polarisation reaches 1 per μm at 6.24 eV, and at 6.37 eV all of them do, a spread of 0.12 eV. By axis, it is first reached at 6.24 eV across c and 6.37 eV along c.", "Up to 13 eV, the mean ε₂, smoothed, has peaks of 4.8 at 8.9 eV, 5.0 at 9.7 eV and 4.9 at 11.5 eV."], "on_the_method": {"known_error": "We have no test with 4f electrons held in the core, and in our tests on 54 other crystals with direct gaps over 1.2 eV, it missed the refractive index measured below the gap by 3% on average."}}, "run_times": {"this_property": ["Our DFT code, HSE06 single point with band energies (12 atoms, 32 k-points, bands at 4 k-points): 42 s on 16 vCPUs (AMD EPYC).", "Our DFT code, r²SCAN single point with independent-particle optics, 2 runs (12 atoms, 128 k-points): 11 s (1 k-point for the optics, 33 empty bands) and 1.8 min (45 empty bands) on 4 vCPUs (AMD EPYC).", "Together these used 19 vCPU-minutes."]}}